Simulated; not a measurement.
{"formula": "BaScPuO6", "space_group": "P-31c", "property": "magnetic ground state among collinear orders", "method": {"name": "r²SCAN", "program": "dft", "known_error": "On compounds of Ce, Yb and the actinides in our tests, it told rightly whether a magnet has a net moment or is an antiferromagnet in 29 of 41, and gave moments to 30 of 43 that have no magnetic order."}, "notes": ["The moments are spins alone, and a site's is that within a sphere whose radius is about 0.4 of its atom's shortest bond.", "The values with spin–orbit coupling rest on a further run, with no atom moved and the spins started along c. All the others leave it out. A small change in an actinide's spin doesn't show that the coupling matters little.", "A partly filled 5f shell has several states in r²SCAN, and a calculation can end in one that is up to 0.1 eV per atom above the lowest, with another gap and another ranking of the magnetic orders.", "The moments on plutonium are the spins alone, without the orbital moment, which opposes the spin and is usually as large or larger. The real moments on plutonium, and their order, may be quite different, or they may vanish.", "r²SCAN puts the filled 5f levels of plutonium too high and the empty ones too low, so the real gap may be much wider than r²SCAN's, as it was by 1.5 to 2 eV in our tests of three dioxides.", "With spin–orbit coupling a gap in r²SCAN is usually too narrow, so it needn't be nearer the real one than the gap without."], "caution": "Some of these results are doubtful; see the notes after them.", "values": {"magnetic_order": "ferromagnetic", "kind_of_order_is_decided_in_this_method": false, "net_moment_μB_per_formula_unit": 1.0, "magnetisation_T": 0.078, "site_moments_μB": {"Pu": 1.16, "O": -0.06}, "with_spin_orbit": {"sizes_of_spin_moments_μB": {"Pu": 1.06}, "net_spin_moment_μB_per_formula_unit": 0.96}, "without_it_on_the_same_k_points": {"sizes_of_spin_moments_μB": {"Pu": 1.16}, "net_spin_moment_μB_per_formula_unit": 1.0}, "list_of_orders": [{"order": "spins opposed in 2/3 of the Pu–Pu pairs at 5.54 Å and 1/3 at 6.47 Å", "energy_meV_per_magnetic_atom": -0.2}, {"order": "spins opposed in 2/3 of the Pu–Pu pairs at 5.54 Å and half at 6.47 Å", "energy_meV_per_magnetic_atom": -0.1}, {"order": "spins opposed in 2/3 of the Pu–Pu pairs at 5.54 Å and 2/3 at 6.47 Å", "energy_meV_per_magnetic_atom": -0.1}, {"order": "spins opposed in none of the Pu–Pu pairs at 5.54 Å and half at 6.47 Å", "energy_meV_per_magnetic_atom": 0.0}, {"order": "parallel spins", "energy_meV_per_magnetic_atom": 0}]}, "structure": {"cell": {"a": 5.537, "c": 11.258}, "sites": [["Ba", "2b", 0, 0, 0], ["Sc", "2c", "1/3", "2/3", 0.25], ["Pu", "2d", "2/3", "1/3", 0.25], ["O", "12i", 0.0152, 0.3845, 0.6526]], "relaxed_in": "r²SCAN", "starting_structure": "a calculated one from the Alexandria database"}, "ground_state": {"method": "r²SCAN", "program": "dft", "energy_above_hull_meV_per_atom": 58}, "notes_on_the_results": {"notes": ["By their coarse meshes of k-points, the list's energies can be several meV off.", "The lowest orders that were compared lie within 1 meV per magnetic atom of each other, so in this method the crystal would order only below about 10 K, if at all, unless other pairs of spins couple more strongly.", "The magnetic order is undecided, since the lowest states are too close to rank with confidence. One of them has opposed spins and no net moment, and the values are for another.", "This is the lowest state found from seven collinear starts. The list's distances and energies, per Pu, are from rougher runs with fewer k-points, on the structure relaxed from parallel spins. The differences below zero are too small for those runs to tell, and the lowest had no final run. The gap depends on the order: in r²SCAN and on the same k-points, another state, with opposed spins and no net moment, has a gap that is 0.08 eV wider. The list leaves out further states, from 0.0 up."]}}